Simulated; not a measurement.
{"formula": "NaNi4(CO3)3(OH)3·3H2O", "space_group": "P6_3", "property": "effective masses", "method": {"name": "r²SCAN+U+rVV10 without spin–orbit coupling or phonons, as the bare bands' conductivity masses, averaged over each edge's carriers at 300 K", "program": "The DFT code and BoltzTraP2 26.3.1"}, "notes": ["A carrier's mass is the harmonic mean over directions.", "The distance to the next band is the least at one k-point, among the states within 0.1 eV of the edge.", "The moments are held in their order, which a real crystal may have lost at 300 K. Another order, even of nearly the same energy, can halve or double a heavy mass.", "Values are capped at 50 mₑ. A heavier mass is only rough, and the interpolation's noise can make it far too light.", "These masses can depend strongly on the U, and with the same U two codes differed by a quarter in one of our tests. Real carriers in such a crystal may hop as small polarons, which are left out.", "Coordinates of k are in the reciprocal axes of the conventional cell.", "The remaining notes are on the crystal's structure and ground state.", "In our tests on oxides of divalent Mn or Ni, the gap in r²SCAN with a U was mostly too narrow, by up to 1.8 eV.", "r²SCAN+U+rVV10 can choose the wrong magnetic order, or give one to a crystal that really has none."], "caution": "Some of these results are doubtful; see the notes after them.", "structure": {"cell": {"a": 10.269, "c": 6.051}, "sites": [["Na", "2a", 0, 0, -0.0108], ["Ni", "2b", "1/3", "2/3", 0.2281], ["Ni", "6c", 0.0024, 0.4878, 0.1165], ["H", "6c", 0.0288, 0.2399, 0.2111], ["H", "6c", 0.0825, 0.8044, 0.2358], ["H", "6c", 0.1628, 0.4437, 0.4334], ["C", "6c", 0.2175, 0.7817, 0.8586], ["O", "6c", 0.0859, 0.4216, 0.8578], ["O", "6c", 0.0925, 0.1966, 0.2413], ["O", "6c", 0.139, 0.5187, 0.381], ["O", "6c", 0.1368, 0.7343, 0.6851], ["O", "6c", 0.1823, 0.7019, 0.0369]], "relaxed_in": "r²SCAN+U+rVV10 (U = 2.4 eV on Ni)", "starting_structure": "a calculated one from the Materials Project"}, "values": {"electron_mass_mₑ": "over 50", "electron_masses_by_direction_mₑ": {"in the ab plane": "over 50", "along c": "over 50"}, "electron_density_of_states_mass_mₑ": 34, "effective_density_of_conduction_states_at_300_K_per_cm3": 4.9e+21, "conduction_bottom_at": "M", "distance_to_the_next_conduction_band_of_its_spin_eV": 0.0, "hole_mass_mₑ": 13, "hole_masses_by_direction_mₑ": {"in the ab plane": "over 50", "along c": 4.7}, "hole_density_of_states_mass_mₑ": 15, "effective_density_of_valence_states_at_300_K_per_cm3": 1.4e+21, "valence_top_at": "near k = (0.33, 0.33, 0.13)", "distance_to_the_next_valence_band_of_its_spin_eV": 0.0}, "ground_state": {"method": "r²SCAN+U+rVV10", "program": "dft", "energy_above_hull_meV_per_atom": 6, "magnetic_order": "antiferromagnetic"}, "notes_on_the_results": {"notes": ["The conduction band comes within 0.02 eV of its bottom at a point near k = (0.33, 0.33, 0.13) too.", "Electrons, whose edge lies at M: 170 mₑ in the ab plane and 120 along c, with a harmonic mean of 150. Their band comes within 0.02 eV of that edge at a point near k = (0.33, 0.33, 0.13), where the gap counts as direct. Their density-of-states mass, with all bands and valleys, is 33.6 mₑ. Two bands of one spin meet at the edge, to within 5 meV.", "Holes, whose edge lies at a point near k = (0.33, 0.33, 0.13): 120 mₑ in the ab plane and 4.71 along c, with a harmonic mean of 13.1. Their density-of-states mass, with all bands and valleys, is 14.9 mₑ. At the edge's own wavevector, the next band of its spin lies 0.10 eV lower. Among the states within 0.1 eV of the edge, that vertical distance falls to zero."], "on_the_method": {"known_error": "We have no test on magnets or on bands as narrow as its electrons' and holes', whose masses depend strongly on the functional and the U, and whose real carriers often hop as small polarons."}}, "run_times": {"this_property": ["r²SCAN+U+rVV10 single point with band energies, 8 runs (64 atoms, 96 k-points, spin-polarised): from 50 s (bands at 2 k-points) to 4.7 min (bands at 160 k-points) on 16 vCPUs (AMD EPYC), summing to 26 min.", "BoltzTraP2, band interpolation and Boltzmann transport (64 atoms, 26 bands, 360 irreducible k-points): 7 s on 4 vCPUs (Intel Xeon).", "Together these used 6.9 vCPU-hours."]}}